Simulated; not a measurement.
{"formula": "Y12Cu5In", "space_group": "Immm", "property": "orbital make-up of the electronic states", "method": {"name": "r²SCAN, with Löwdin's projections of the states", "program": "our DFT code", "known_error": "In our tests on 61 crystals, our DFT code and VASP agreed within 0.05 eV on a centre and 1 point on a share nine times in ten, but another choice of orbitals often changes a share by 10 to 60% of itself, and typically moves a centre by 0.1 eV, or by 0.3 for an early metal's d and 0.7 for a metal's p."}, "notes": ["Our DFT code projects the states on free atoms' orbitals, made orthogonal by Löwdin's method, and our own script averages over energy, so counts and shares are approximate.", "A shell's centre is the mean energy of the middle 80% of its filled states, over all its element's atoms, and its marks are the means around their 10% and 90% points. Its count includes its share of the bonds, so a formally empty shell has one too.", "Energies are from the Fermi level, and states are counted down to −12 eV, or −17 for Y 4d, In 5s and In 5p. A shell may have gaps between its marks, so its centre is a mean and needn't be a level. Weight in a distant band can pull a mark far out, and the centre too.", "Densities of states are of both spins, and are converged to about 5%, except beside narrow peaks and in dips. Those at the Fermi level are averaged over about 0.1 eV, so beside a steep edge they take in its tail.", "The rest of the states lies in shells that aren't named, such as most elements' outer s, or in no orbital, as between the atoms. Most metals' empty p shells aren't projected on, so their neighbours' counts and shares take in part of that weight.", "The d shell of Y is wide enough to take in part of the neighbours' states, so its weight in the filled states and at the Fermi level can be too high.", "These states are calculated without spin–orbit coupling, which would split In 5p."], "values": {"filled_shells": {"Y 4d": {"electrons_per_atom": 2.1, "centre_eV": -1.35, "lower_mark_eV": -3.7, "upper_mark_eV": -0.2}, "Cu 3d": {"electrons_per_atom": 9.7, "centre_eV": -3.4, "lower_mark_eV": -3.9, "upper_mark_eV": -2.9}, "In 5s": {"electrons_per_atom": 1.2, "centre_eV": -5.64, "lower_mark_eV": -6.2, "upper_mark_eV": -3.7}, "In 5p": {"electrons_per_atom": 2.8, "centre_eV": -1.55, "lower_mark_eV": -3.0, "upper_mark_eV": -0.4}}, "states_at_the_fermi_level_per_eV_per_atom": 0.76, "mean_states_per_eV_per_atom_in_ranges_from_the_fermi_level": {"−1.5 to 0 eV": 0.82, "−0.3 to 0 eV": 0.94, "0 to 0.3 eV": 0.8, "0 to 1.5 eV": 1.09}, "shares_at_the_fermi_level_percent": {"Y 4d": 73, "Cu 3d": 3, "In 5p": 3, "the rest": 20}, "states_at_the_fermi_level_per_eV_per_atom_of_its_element": {"Y 4d": 0.84, "Cu 3d": 0.085, "In 5s": 0.039, "In 5p": 0.41}}, "structure": {"cell": {"a": 9.519, "b": 9.749, "c": 10.082}, "sites": [["Y", "8l", 0, 0.1917, 0.2235], ["Y", "8m", 0.3024, 0, 0.3225], ["Y", "8n", 0.2859, 0.1806, 0], ["Cu", "2a", 0, 0, 0], ["Cu", "4g", 0, 0.3623, 0], ["Cu", "4j", 0.5, 0, 0.1212], ["In", "2c", 0.5, 0.5, 0]], "relaxed_in": "r²SCAN", "starting_structure": "a calculated one from the Alexandria database"}, "ground_state": {"method": "r²SCAN", "program": "our DFT code", "energy_above_hull_meV_per_atom": 10, "magnetic_order": "none"}, "notes_on_the_results": {"notes": ["Within 1.5 eV of the Fermi level the density of states, per eV and atom and averaged over about 0.1 eV, is highest (1.56) at +0.95 eV. Within 1.5 eV of the Fermi level it is lowest (0.39) at the lower end of that range."]}, "run_times": {"this_property": ["Our DFT code, r²SCAN single point with density of states (18 atoms, 5×5×5 k-mesh, 10×10×10 k-mesh for the density of states): 73 s on 16 vCPUs (AMD EPYC)."]}}